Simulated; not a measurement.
{"formula": "SrCa2Ni2", "space_group": "C2/c", "property": "plasma frequency and Fermi velocity", "method": {"name": "r²SCAN", "program": "The DFT code and BoltzTraP2 26.3.1", "known_error": "In our tests on 28 metals, its plasma frequencies missed the measured ones by 13% in the median and were mostly too high, most of all in the magnets Fe and FeSn, at 1.7 and 2.6 times the measured."}, "notes": ["BoltzTraP2 interpolated the bands from 1598 irreducible k-points. The sums over the Fermi surface are at 300 K, without spin–orbit coupling. The plasma frequency is Drude's, unscreened. All electrons are taken to have one mean free path λ, which isn't calculated. Correlations that make electrons heavier are left out.", "These are the figures of the magnetic order that is given, and can change much with that order."], "caution": "The crystal's structure or ground state is in some doubt; see the notes after the results.", "values": {"plasma_frequency_eV": 2.32, "rms_fermi_velocity_1e5_m_per_s": 2.92, "resistivity_times_mean_free_path_1e-16_ohm_m2": 30.1, "lowest_plasma_frequency_eV": 2.15, "highest_plasma_frequency_eV": 2.5, "resistivity_times_mean_free_path_along_best_axis_1e-16_ohm_m2": 25.8, "resistivity_times_mean_free_path_along_worst_axis_1e-16_ohm_m2": 34.2, "spin_polarisation_of_current_percent": 38}, "structure": {"cell": {"a": 13.604, "b": 6.178, "c": 7.622, "beta": 119.25}, "sites": [["Sr", "4e", 0, 0.119, 0.25], ["Ca", "8f", 0.1997, 0.4281, 0.7947], ["Ni", "8f", 0.0354, 0.3839, 0.9228]], "relaxed_in": "r²SCAN", "starting_structure": "a calculated one from the Alexandria database"}, "ground_state": {"method": "r²SCAN", "program": "dft", "energy_above_hull_meV_per_atom": 131, "magnetic_order": "ferromagnetic", "kind_of_order_is_decided_in_this_method": false}, "notes_on_the_results": {"notes": ["The plasma frequency is 2.50 eV at 13° from the normal to the ab plane, 2.31 at 13° from a and 2.15 along b, with a root mean square of 2.32.", "The resistivity times λ is 25.8 × 10⁻¹⁶ Ω m² at 10° from c, 31.7 at 10° from the normal to the bc plane and 34.2 along b, with a harmonic mean of 30.1.", "The mean plasma frequency is 1.93 eV for the majority spin and 1.30 eV for the minority spin, which add in squares. In these sums the two spins have 0.29 and 0.38 states per eV and atom, with root-mean-square velocities of 3.69 and 2.17 × 10⁵ m/s. With one relaxation time, the current's spin polarisation is 38%, in favour of the majority spin.", "The remaining notes are on the crystal's structure and ground state.", "The magnetic order is undecided, since the lowest states are too close to rank with confidence. DFT often gives a metal weak moments that the real one lacks, so this one's may not be real."]}, "run_times": {"this_property": ["r²SCAN single point with band energies, 9 runs (10 atoms, 384 k-points, spin-polarised): from 59 s (bands at 533 k-points) to 4.9 min (bands at 320 k-points) on 16 vCPUs, summing to 18 min.", "BoltzTraP2, band interpolation and Boltzmann transport, 4 runs (10 atoms): from 4 s (15 bands, 86 irreducible k-points) to 17 s (15 bands, 1,598 irreducible k-points) on 4 vCPUs (AMD EPYC), summing to 30 s.", "Together these used 4.8 vCPU-hours."]}}